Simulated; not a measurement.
{"formula": "MgGaGe", "space_group": "R-3m", "property": "orbital make-up of the electronic states", "method": {"name": "r²SCAN, with Löwdin's projections of the states", "program": "our DFT code", "known_error": "In our tests on 61 crystals, our DFT code and VASP agreed within 0.05 eV on a centre and 1 point on a share nine times in ten, but another choice of orbitals often changes a share by 10 to 60% of itself, and typically moves a centre by 0.1 eV, or by 0.3 for an early metal's d and 0.7 for a metal's p."}, "notes": ["Our DFT code projects the states on free atoms' orbitals, made orthogonal by Löwdin's method, and our own script averages over energy, so counts and shares are approximate.", "A shell's centre is the mean energy of the middle 80% of its filled states, over all its element's atoms, and its marks are the means around their 10% and 90% points. Its count includes its share of the bonds, so a formally empty shell has one too.", "Energies are from the Fermi level, and states are counted down to −17 eV. A shell may have gaps between its marks, so its centre is a mean and needn't be a level. Weight in a distant band can pull a mark far out, and the centre too.", "Densities of states are of both spins, and are converged to about 5%, except beside narrow peaks and in dips. Those at the Fermi level are averaged over about 0.1 eV, so beside a steep edge they take in its tail.", "The rest of the states lies in shells that aren't named, such as most elements' outer s, or in no orbital, as between the atoms. Most metals' empty p shells aren't projected on, so their neighbours' counts and shares take in part of that weight."], "values": {"filled_shells": {"Ga 4s": {"electrons_per_atom": 1.4, "centre_eV": -5.89, "lower_mark_eV": -10.7, "upper_mark_eV": -1.1}, "Ga 4p": {"electrons_per_atom": 1.9, "centre_eV": -4.52, "lower_mark_eV": -10.1, "upper_mark_eV": -1.2}, "Ge 4s": {"electrons_per_atom": 1.5, "centre_eV": -8.97, "lower_mark_eV": -11.1, "upper_mark_eV": -3.7}, "Ge 4p": {"electrons_per_atom": 3.5, "centre_eV": -3.5, "lower_mark_eV": -6.7, "upper_mark_eV": -1.3}}, "states_at_the_fermi_level_per_eV_per_atom": 0.24, "mean_states_per_eV_per_atom_in_ranges_from_the_fermi_level": {"−1.5 to 0 eV": 0.23, "−0.3 to 0 eV": 0.2, "0 to 0.3 eV": 0.3, "0 to 1.5 eV": 0.4}, "shares_at_the_fermi_level_percent": {"Ga 4p": 26, "Ge 4p": 25, "Ga 4s": 21, "Ge 4s": 9, "the rest": 19}, "states_at_the_fermi_level_per_eV_per_atom_of_its_element": {"Ga 4s": 0.15, "Ga 4p": 0.19, "Ge 4s": 0.064, "Ge 4p": 0.19}}, "structure": {"cell": {"a": 4.686, "c": 19.811}, "sites": [["Mg", "6c", 0, 0, 0.1153], ["Ga", "6c", 0, 0, 0.3811], ["Ge", "6c", 0, 0, 0.2529]], "relaxed_in": "r²SCAN", "starting_structure": "a calculated one from the Alexandria database"}, "ground_state": {"method": "r²SCAN", "program": "our DFT code", "energy_above_hull_meV_per_atom": 127, "magnetic_order": "none"}, "notes_on_the_results": {"notes": ["Within 1.5 eV of the Fermi level the density of states, per eV and atom and averaged over about 0.1 eV, is highest (0.50) at +0.60 eV. Within 1.5 eV of the Fermi level it is lowest (0.13) at −0.40 eV."]}, "run_times": {"this_property": ["Our DFT code, r²SCAN single point with density of states (6 atoms, 9×9×9 k-mesh, 17×17×17 k-mesh for the density of states): 14 s on 16 vCPUs (AMD EPYC)."]}}